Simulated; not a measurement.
{"formula": "SrAgGa", "space_group": "P-6m2", "property": "surface energy and work function", "of": {"face": "(1 0 -1 0)", "terminations": ["half a plane of Sr, with Ag at 1.34 Å beneath it as cut", "half a plane of Sr, with Ga at 1.34 Å beneath it as cut"]}, "method": {"name": "r²SCAN on a slab", "program": "dft", "known_error": "In our r²SCAN tests, work functions were 0.2 eV too low on average and up to 0.7 (37 faces of 16 crystals), and five elements' mean surface energies within 21% of measurement; compounds' are untested."}, "notes": ["The surface stress is rough: in our test on one face of a metal, it went from 0.8 to 1.9 N/m with the mesh and the thickness.", "The cut leaves half of one plane on each side, and a face that ends in a whole plane can have very different values.", "The cut breaks 15.6 Sr–Ag (3.39 Å), 15.6 Sr–Ga (3.39 Å) and 5.2 Ag–Ga (2.67 Å) bonds per nm², for the two new faces together.", "The slab's two sides differ, so its energy and stress are their means, and any pair of numbers is in the order of the terminations.", "The slab is bare and stoichiometric. A learned potential (PET-OMat) chose its cut and starting positions, from which r²SCAN relaxed it, with its middle held. A reconstruction may have been missed, and no other thickness was tried."], "structure": {"cell": {"a": 4.631, "c": 4.16}, "sites": [["Sr", "1a", 0, 0, 0], ["Ag", "1d", "1/3", "2/3", 0.5], ["Ga", "1f", "2/3", "1/3", 0.5]], "relaxed_in": "r²SCAN", "starting_structure": "a calculated one from the Alexandria database", "slab": {"atoms": 24, "thickness_A": 16.0, "surface_cell": {"a": 4.63, "b": 8.32, "gamma": 90.0}}}, "values": {"mean_surface_energy_J_per_m2": 0.94, "work_function_eV": [2.52, 2.17], "mean_tensile_surface_stress_averaged_over_directions_N_per_m": 0.4, "outer_atoms_move_out_from_slab_middle_A": [{"Sr": -0.58}, {"Sr": 0.26}]}, "ground_state": {"method": "r²SCAN", "program": "dft", "energy_above_hull_meV_per_atom": 59, "magnetic_order": "none"}, "notes_on_the_results": {"notes": ["Relaxing forms new Ga–Ga bonds of 2.65 Å.", "Another cut of this face gives 0.91 J/m², as the mean of its two sides.", "The remaining notes are on the crystal's structure and ground state.", "Another structure of this formula, one from Alexandria in space group C2/m, lies 16 meV per atom below the crystal."]}, "run_times": {"this_property": ["The learned potential PET-OMat, first guess at the structure, which DFT may not use (3 atoms): 8 s on 4 vCPUs (Intel Xeon).", "The learned potential PET-OMat, screening and relaxations of candidate slabs, 4 runs (at most 112 atoms): from 25 s (1 face) to 3.6 min (12 faces) on 16 vCPUs, summing to 6.2 min.", "r²SCAN relaxation in a fixed cell, 6 runs (cell with vacuum): from 9 s (12 atoms, 64 k-points, 4 steps) to 1.8 min (60 atoms, 18 k-points, 5 steps) on 16 vCPUs, summing to 7.0 min.", "r²SCAN single point, 7 runs: from 15 s (12 atoms, 156 k-points, cell with vacuum) to 2.2 min (60 atoms, 36 k-points, cell with vacuum) on 16 vCPUs, summing to 5.8 min.", "r²SCAN single point, 5 runs: from 19 s (3 atoms, 2,304 k-points) to 1.8 min (6 atoms, 1,428 k-points) on 4 vCPUs (Intel Xeon), summing to 5.8 min.", "Together these used 5.4 vCPU-hours.", "These runs were for 6 cuts of its faces together."]}}